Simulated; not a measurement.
{"formula": "SrAgGe2", "space_group": "Pnma", "property": "Bader charges", "method": {"name": "r²SCAN, with Bader's analysis of the density", "program": "our DFT code", "known_error": "In our tests on over 100 crystals, our DFT code's and VASP's mean charges of an element differed by 0.01 e in the median, and by about 0.3 e at most, in perchlorates, where our DFT code's match a calculation with all the electrons."}, "notes": ["Sites are numbered by element in the order of the structure's list, and are given only where an element's atoms differ by 0.05 e or more.", "A Bader charge is not an oxidation state: in a salt it's usually smaller, and in an alloy it also counts how the atoms share the space.", "Our own script averages the atoms' charges, and gives any maximum of the density on a bond between two like atoms of a non-metal or metalloid to those atoms.", "Electrons between the atoms, as in an electride, count as an atom's unless the density has a maximum there."], "values": {"mean_charges_e": {"Sr": 1.4, "Ag": -0.24, "Ge": -0.58}, "charges_of_unlike_sites_e": {"Ge1": -0.54, "Ge2": -0.62}, "mean_basin_volumes_Å3": {"Sr": 19.6, "Ag": 22.8, "Ge": 25.0}}, "structure": {"cell": {"a": 7.185, "b": 4.485, "c": 11.454}, "sites": [["Sr", "4c", 0.1422, 0.25, 0.1388], ["Ag", "4c", 0.142, 0.25, 0.4336], ["Ge", "4c", 0.0335, 0.25, 0.6573], ["Ge", "4c", 0.1822, 0.25, 0.855]], "relaxed_in": "r²SCAN", "starting_structure": "a calculated one from the Alexandria database"}, "ground_state": {"method": "r²SCAN", "program": "our DFT code", "energy_above_hull_meV_per_atom": 20, "magnetic_order": "none"}, "run_times": {"this_property": ["Our DFT code, r²SCAN single point with Bader charges (16 atoms, 240 k-points): 20 s on 16 vCPUs (AMD EPYC)."]}}